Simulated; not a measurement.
{"formula": "Co3Zn2Ge", "space_group": "C2/m", "property": "phonon-limited electrical resistivity", "method": {"name": "An attempt at harmonic phonons and their coupling to the electrons by linear response in r²SCAN, without spin–orbit coupling, and then at the Boltzmann equation, whose result our own script scales to the converged plasma energy", "program": "dft", "known_error": "In our tests it gave 0.35 to 1.6 times the measured resistivities of 37 compounds, and typically 0.85 times."}, "notes": ["The remaining notes are on the crystal's structure and ground state.", "r²SCAN puts the magnetic metals Cr, Fe and Co too low in energy beside many of their compounds, so one that has been made can seem unstable, most of all where that element is among its competing phases.", "r²SCAN can give a metal moments that are too large, or that the real one lacks, and can choose the wrong order."], "caution": "Some of these results are doubtful; see the notes after them.", "structure": {"cell": {"a": 7.094, "b": 3.965, "c": 4.963, "beta": 92.5}, "sites": [["Co", "2a", 0, 0, 0], ["Co", "4i", 0.3336, 0, 0.6515], ["Zn", "4i", 0.333, 0, 0.1492], ["Ge", "2c", 0, 0, 0.5]], "relaxed_in": "r²SCAN", "starting_structure": "a calculated one from the Alexandria database"}, "values": {"resistivity_300K_microohm_cm": null}, "ground_state": {"method": "r²SCAN", "program": "dft", "energy_above_hull_meV_per_atom": 56, "magnetic_order": "antiferromagnetic"}, "notes_on_the_results": {"notes": ["No value is given. The ground state has moments, which a run in PBEsol didn't keep, and this calculation is of the crystal without them.", "The run's numbers follow all the same. They may be far off.", "The DFT code relaxed the crystal again in r²SCAN, where its volume is 2.2% smaller, its cell's proportions change by 5% and its space group becomes P-3m1. Linear response gave its harmonic phonons and their coupling to the electrons, on a mesh that stands for a supercell 12 Å wide. The electrons' smearing of 0.4 eV, with which the phonons were calculated, can hide a weak charge-density wave. For the sums over the Fermi surface, the phonons and their coupling were interpolated onto a much denser mesh.", "By the Boltzmann equation, phonons give a perfect crystal 5.64 μΩ cm at 300 K, as the inverse of its mean conductivity. It is 4.99 in the plane of a and b, and 7.63 along c.", "Carriers, in r²SCAN: a plasma energy of 4.04 eV, 0.36 states per eV per atom at the Fermi level, and a root mean square speed of 0.44 × 10⁶ m/s. The plasma energy is a root mean square over directions. It is 4.30 in the plane of a and b, and 3.47 along c.", "Scattering: λ = 0.07, and λ_tr = 0.08 with each collision counted by how much it turns the current. Half of λ_tr comes from phonons under 20.9 meV. The lifetime, by Drude's formula, is 53.1 fs.", "In μΩ cm, the resistivity is 1207 λ_tr over the square of the plasma energy in eV, times 0.94 for how fully 300 K excites the phonons, and times 0.96 for the rest: the current favours the states that scatter least, and the bands change within kT of the Fermi level. With only the temperature and the phonons' excitation changed, as in Ziman's formula, it rises by 0.376% per K at 300 K, and falls to 0.71 μΩ cm at 77 K, where that formula errs high. Half of the resistivity at 77 K comes from phonons under 18.0 meV.", "The mean free path, weighted by the current, is 28.1 nm. A square wire 8 nm wide along the best of three directions at right angles would have 19.6 μΩ cm, if its walls scatter every electron diffusely. Wires in other directions may differ: in our two tests on cubic metals, they gave up to 7% more in NiAl, and about twice as much in ReO₃.", "By Drude's formula, the resistivity is scaled from the plasma energy on the Fermi surface's mesh to the converged one. The mean free path isn't scaled, and its change with the mesh isn't given. With an eighth of the points on the mesh for the Fermi surface, the resistivity comes out within 1%, and the wire's differs by under 1%. The full mesh's density of states is within 3% of the converged one. The phonons' own mesh wasn't refined. At q = (0.5, 0, 0) and q = (0.5, 0, 0.5) in the reciprocal axes of the cell that it relaxes to, in another space group, where a distortion would double the primitive cell, the phonons are merely interpolated, so an instability there could be missed.", "The remaining notes are on the crystal's structure and ground state.", "The crystal's relaxation began in space group P-3m1 with 6 atoms in the primitive cell, and didn't keep that symmetry."]}, "run_times": {"this_property": ["r²SCAN single point (6 atoms, 144 k-points): 8 s on 4 vCPUs (Intel Xeon).", "r²SCAN relaxation, 2 runs (6 atoms): 11 s (576 k-points, 6 steps) and 13 s (1,280 k-points, 3 steps) on 16 vCPUs (Intel Xeon).", "r²SCAN DFPT electron–phonon coupling with its ground state, Boltzmann resistivity and Eliashberg equations (6 atoms, 486 k-points, 18-point q-mesh, 9,216-point fine k- and q-mesh): 19 min on 60 vCPUs (Intel Xeon).", "Together these used 19 vCPU-hours."]}}